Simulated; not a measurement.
{"formula": "Li5RhO5", "space_group": "C2/m", "property": "altermagnetism and spin splitting", "method": {"name": "r²SCAN", "program": "dft", "known_error": "Its classing of a given order agreed with a second analysis for all 137 antiferromagnets in our tests, so it is as sure as the calculated order and structure."}, "notes": ["These values belong to the calculated collinear order, which may well not be the real one, and another order would have others.", "The remaining notes are on the crystal's structure and ground state.", "Without a U, r²SCAN can turn an insulating oxide or halide with moments into a metal.", "r²SCAN can give a metal moments that are too large, or that the real one lacks, and can choose the wrong order."], "caution": "The crystal's structure or ground state is in some doubt; see the notes after the results.", "values": {"is_altermagnet": false, "largest_spin_moment_within_a_sphere_μB": 0.95}, "structure": {"cell": {"a": 9.56, "b": 3.879, "c": 5.731, "beta": 108.55}, "sites": [["Li", "2a", 0, 0, 0], ["Li", "4i", 0.294, 0, 0.1608], ["Li", "4i", 0.3094, 0, 0.6383], ["Rh", "2c", 0, 0, 0.5], ["O", "2d", 0, 0.5, 0.5], ["O", "4i", 0.1466, 0, 0.325], ["O", "4i", 0.1551, 0, 0.8195]], "relaxed_in": "r²SCAN", "starting_structure": "a calculated one from the Alexandria database"}, "ground_state": {"method": "r²SCAN", "program": "dft", "energy_above_hull_meV_per_atom": 36, "magnetic_order": "antiferromagnetic"}, "notes_on_the_results": {"notes": ["In the calculated order, spins are parallel out to 3.88 Å, and opposed in all of the Rh–Rh pairs at 5.16 Å and in all at 5.73 Å. The real crystal's pattern can be another.", "It isn't an altermagnet, since a translation takes one spin's atoms to the other's, which makes the two spins' bands the same at every k-point. None of the orders that were searched is one.", "The remaining notes are on the crystal's structure and ground state.", "The ground state leaves out spin–orbit coupling, which is strong on Rh, and can change or remove the moments, and with them the order and any gap."]}}